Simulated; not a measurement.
{"formula": "Ba4Nb2O9", "space_group": "P6_3/m", "property": "point defect", "of": {"defect": "O vacancy", "site": ["O", "12i", 0.1101, 0.3553, 0.6088]}, "method": {"name": "HSE06 supercell at one k-point, with the atoms held where r²SCAN left them after a search in PBEsol, and corrected for its size", "program": "VASP 6.6.1, with our DFT code for the band gap and the permittivities, and pydefect 0.10.1 for the correction", "known_error": "Seven anion vacancies' levels were 0.5 eV from measured ones on average."}, "notes": ["Only the nearest neighbours are listed, so longer bonds may be left out.", "The remaining notes are on the crystal's structure and ground state.", "In a wide-gap oxide of Ti, V, Nb, Ta, Mo or W, the gap in r²SCAN is typically 0 to 15% below the measured edge of absorption, by our tests."], "caution": "Some of these results are doubtful; see the notes after them.", "structure": {"cell": {"a": 6.089, "c": 16.547}, "sites": [["Ba", "2a", 0, 0, 0.25], ["Ba", "2b", 0, 0, 0], ["Ba", "4f", "1/3", "2/3", 0.1351], ["Nb", "4f", "1/3", "2/3", 0.6591], ["O", "6h", 0.4733, 0.0431, 0.25], ["O", "12i", 0.1101, 0.3553, 0.6088]], "relaxed_in": "r²SCAN", "starting_structure": "a calculated one from the Materials Project"}, "values": {"host_band_gap_eV": 5.16, "stable_charges": [2, 1, 0, -1], "transition_levels": [{"charges": "+2/+1", "above_valence_band_eV": 3.59, "below_conduction_band_eV": 1.57}, {"charges": "+1/0", "above_valence_band_eV": 3.62, "below_conduction_band_eV": 1.54}, {"charges": "0/-1", "above_valence_band_eV": 4.52, "below_conduction_band_eV": 0.63}]}, "ground_state": {"method": "r²SCAN", "program": "our DFT code", "energy_above_hull_meV_per_atom": 0, "magnetic_order": "none"}, "notes_on_the_results": {"notes": ["Charges from +2 to −2 were calculated, in a supercell of 90 atoms whose images lie 10.5 Å apart. There, at one mean-value k-point, away from Γ, VASP relaxed 13 defect structures with PBEsol, and then, with r²SCAN, the best at each charge that the defect held. A relaxation stops, often at its first step in the second functional, once it is predicted to gain under 4 meV more in the first or 8 meV in the second, and that gain is counted. One that runs out of steps may have up to 50 meV left. The size correction (after Kumagai and Oba) uses a static permittivity of 13 to 21 by axis. Of two sites it is on the one that is lowest at a charge of +2, by 0.05 eV in PBEsol. Its other charges were started only there, and on another site its levels may differ.", "VASP then ran HSE06 on five of the defect's structures and on the perfect cell, with the atoms held. Those are the states that were stable in r²SCAN or might become so, and the hybrid hasn't tested any other charge. The valence-band top is the perfect cell's highest level, moved by r²SCAN's step from its k-point to the true top, and the gap of 5.2 eV is HSE06's by our DFT code.", "As the Fermi level rises through the gap, the defect's charge goes from +2 to +1, then 0, then −1. (+2/+1) lies 3.59 eV above the valence-band top and 1.57 eV below the conduction-band bottom. (+1/0) lies 3.62 eV above the valence-band top and 1.54 eV below the conduction-band bottom. (0/−1) lies 4.52 eV above the valence-band top and 0.63 eV below the conduction-band bottom.", "Counting from the valence-band top, the study from r²SCAN's energies, in the same gap, has (+2/0) at 3.60 eV; (0/−1) at 4.43 eV.", "At a charge of +2, one O atom nearby moves 1.5 Å, to lie between two empty sites, and then has 1 Nb at 1.90 Å and 1 Ba at 2.70 Å, while one other O atom moves 1.2 Å towards the site. At a charge of +1, with one unpaired electron and 75% of the atoms' spin on one Nb, one O atom nearby moves 1.9 Å, to lie between two empty sites, and then has 1 Nb at 1.90 Å and 2 Ba at 2.65 to 2.71 Å. At a charge of 0, one O atom nearby moves 1.7 Å, to lie between two empty sites, and then has 1 Nb at 1.91 Å and 2 Ba at 2.62 to 2.79 Å. At a charge of −1, with one unpaired electron and 80% of the atoms' spin on two Nb, one O atom nearby moves 1.7 Å, to lie between two empty sites, and then has 1 Nb at 1.91 Å and 2 Ba at 2.63 to 2.78 Å, while one other O atom moves 1.0 Å.", "The charge +1 is stable by only 0.02 eV, which is within this method's error, so it may not be stable at all. In the study in r²SCAN, the last electron at a charge of −1 is bound hardly more deeply, if at all, than one that traps itself in the perfect crystal, which gains 0.71 eV with its self-interaction avoided. So it may belong or pass to the host, and that charge may not be stable. In such a compound of Nb, HSE06's gap may be too wide as well as too narrow, and the levels' depths err with it."]}, "run_times": {"this_property": ["Our DFT code, r²SCAN single point (30 atoms, 32 k-points): 15 s on 4 vCPUs (AMD EPYC).", "Our DFT code, HSE06 single point with band energies (30 atoms, 18 k-points, bands at 1 k-point): 1.8 min on 16 vCPUs (AMD EPYC).", "Our DFT code, r²SCAN single point with band energies (30 atoms, 50 k-points, bands at 4 k-points): 17 s on 4 vCPUs (AMD EPYC).", "Our DFT code, r²SCAN DFPT Γ-point phonons, permittivity and Born charges with their ground state (30 atoms, 32 k-points, further k-points of its own for the field's response): 1.8 min on 16 vCPUs (AMD EPYC).", "pydefect, finite-size charge corrections, 19 runs: 2 to 3 s each on 4 vCPUs, summing to 53 s.", "Its runs, timed or not, include those on the perfect crystal, and the semilocal search for the defect's structures."]}}